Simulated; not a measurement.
{"material": "amorphous SiO₂/largely crystalline HfO₂ with an oxide layer of Tb", "family": "dipole layers between amorphous silica and largely crystalline hafnia", "design": {"dopant": "Tb", "codopant": null, "share": 50}, "added_cations_1e14_per_cm2": {"Tb": 7.26}, "method": "Learned potentials made this structure. NEP89 quenched the two films, and PET-MAD relaxed them, and then, with every mass set to 25 u, melted the middle of the stack at 5000 K, held it at 3200 K for 4.5 ps, cooled it to 1400 K in 9 ps and then to 100 K, and relaxed it. r²SCAN in our DFT code at 500 eV (PAW, Γ point, dipole correction) then relaxed it for up to 12 steps, towards 0.12 eV/Å. Atoms tagged 0 stayed where the potentials put them, and those tagged 2 moved as one body. The undoped stacks' and crystalline oxides' values were calculated beforehand in our DFT code, with the same PAW files. A threshold shift is the vacuum step of a blank, which is the same stack with a layer of HfO₂, less this stack's. The learned potential is poor for open 4f shells, so it melted Y in place of Tb, and only the DFT relaxation tells the two apart. There Tb is trivalent, with its 4f electrons held in the core, so their levels are left out of the gap.", "check_against_measurements": "This method missed its check: for six elements, differences between mean shifts were 0.32 V off, where 0.25 was allowed and predicting no change gives 0.44. That supports a large change's direction, and not its size. The other quantities are unchecked. No measured shift was compared for Tb.", "limits": "There is no silicon channel, gate metal or fixed charge, and the layer was put at the interface by hand. The potentials have no explicit long-range electrostatics. PET-MAD's energies favour large dipoles more than r²SCAN's do, so it probably exaggerates differences between layers. The slab's free faces can set its gap. The melt's height is fixed by an assumed volume for each oxide, which the added thickness mostly repeats.", "note": "This is one small glass. Its step scatters from glass to glass by 0.6 to 1.2 V, depending on the layer, so only the mean of many is a prediction. A state's shares are as our DFT code divides it among the atoms, and another division would give other shares.", "caution": "Some of these results are doubtful; see the notes after them.", "zero_of_the_shifts": "The blank only adds HfO₂ to HfO₂, which should shift nothing, yet its vacuum step lies 0.26 ± 0.05 V from that of the stack with no layer, for an unknown cause. So the zero of these shifts is unsure by about that much, and those from the blank were mostly more negative than the measured ones.", "threshold_shift_of_all_cells_V": {"mean": -0.387, "standard_error": 0.08, "cells": 128, "mean_from_the_stack_with_no_layer": -0.123}, "r2SCAN": {"vacuum_step_hafnia_less_silica_eV": 0.774, "slab_gap_eV": 3.005, "highest_filled_state_shares": {"Si": 0.0, "O": 0.96, "Hf": 0.04, "Tb": 0.0}, "lowest_empty_state_shares": {"Si": 0.21, "O": 0.64, "Hf": 0.02, "Tb": 0.13}, "threshold_shift_V": -2.375, "largest_force_left_eV_per_angstrom": 0.196, "dopants": {"Tb": {"effective_coordination_number": 5.25, "oxygen_bond_angstrom": 2.269, "share_of_its_oxygens_on_Si": 0.48, "share_of_its_oxygens_on_Hf": 0.61}}, "Si_O_Si_bridges": 40, "oxygens_on_one_Si": 15, "O_O_bonds": 0}, "structure_from_the_learned_potentials": {"cell_angstrom": [10.5, 10.5, 29.0], "elements": "Si Si Si Si O Si O O O O O O O O Si O Si O O O O Si Si O Si O Si Si O Si O Si O O Si O O Si Si O Si O O O Si O Si O O O O O O O O Si O O O Si O O O O O O Si O O O Si O O O O Hf Hf Hf O O Hf O Hf O Hf O O Hf O O Hf Hf O O Hf Hf O O Hf Hf O O O O Hf O O Hf O Hf O O Hf O O O O O O O Hf O O O O Hf Hf O O O O O Hf Hf O O O O O O O O Hf Hf Tb Tb O O O O O O Tb O O Tb O O Tb O Tb O Tb Tb", "tags": "10110101010010101001100110010000001010010001110011011111001011010101111012222222211112211112212111111122111221212121221211121121221112221212222211111111111111111111", "positions_angstrom": [[3.253, 9.768, 14.853], [0.029, 0.477, 6.168], [7.121, 3.238, 11.021], [2.185, 2.148, 9.899], [0.359, 4.674, 5.529], [0.24, 3.115, 11.795], [9.82, 3.483, 7.551], [7.375, 7.695, 11.115], [0.684, 6.24, 7.739], [9.787, 7.673, 9.973], [0.181, 1.954, 5.517], [3.672, 9.9, 7.82], [0.731, 5.76, 10.361], [10.15, 7.222, 5.54], [4.634, 3.752, 9.458], [7.643, 7.976, 5.618], [10.267, 6.345, 9.147], [6.54, 6.491, 7.416], [8.519, 3.264, 5.248], [5.094, 10.307, 10.126], [0.235, 6.912, 12.952], [5.299, 6.483, 8.428], [2.772, 0.63, 7.219], [4.892, 6.692, 13.728], [8.675, 8.555, 10.8], [7.267, 3.893, 7.47], [9.726, 9.904, 8.689], [1.087, 5.998, 11.974], [4.418, 3.445, 7.919], [9.18, 8.419, 6.044], [9.658, 9.838, 5.369], [4.358, 3.107, 6.349], [4.987, 6.878, 5.337], [2.139, 1.494, 8.447], [2.195, 4.394, 15.682], [1.559, 10.446, 6.377], [2.557, 5.57, 14.594], [0.732, 6.16, 6.109], [6.57, 6.749, 5.828], [5.106, 7.883, 9.206], [3.713, 6.039, 6.0], [9.44, 8.628, 7.664], [3.912, 6.239, 7.604], [5.7, 2.855, 10.242], [4.221, 9.304, 9.275], [2.706, 6.403, 12.19], [8.556, 4.02, 8.425], [9.779, 0.637, 7.613], [1.849, 0.071, 15.219], [7.189, 1.951, 11.991], [2.232, 6.563, 5.607], [0.727, 2.744, 10.328], [5.215, 5.323, 9.622], [9.238, 9.283, 12.153], [8.299, 3.273, 9.858], [1.768, 9.904, 10.734], [7.074, 5.351, 5.177], [8.817, 5.601, 8.748], [9.779, 2.177, 12.529], [9.993, 3.36, 5.94], [0.867, 4.392, 12.462], [2.528, 0.92, 10.891], [3.708, 4.437, 5.652], [0.593, 10.025, 9.583], [3.584, 1.677, 6.26], [1.774, 2.829, 15.281], [7.146, 3.866, 5.846], [3.204, 3.401, 10.139], [2.874, 8.889, 10.1], [8.49, 9.848, 9.755], [3.26, 6.733, 13.736], [5.812, 2.971, 5.615], [0.634, 2.653, 19.897], [0.692, 6.504, 23.77], [7.695, 6.504, 23.763], [4.194, 10.385, 22.292], [5.944, 2.55, 23.393], [7.694, 10.387, 22.294], [5.944, 4.02, 22.0], [9.446, 6.549, 21.807], [9.443, 2.55, 23.399], [0.402, 8.465, 16.189], [4.172, 9.386, 18.389], [2.464, 0.312, 17.994], [0.713, 9.163, 18.215], [5.945, 6.548, 21.807], [9.445, 4.021, 22.009], [4.14, 4.136, 18.489], [4.216, 7.943, 19.951], [4.265, 5.38, 20.192], [7.606, 9.205, 18.203], [7.695, 5.135, 22.29], [7.69, 3.698, 23.82], [0.62, 5.379, 20.2], [0.694, 5.137, 22.295], [8.44, 0.472, 12.883], [0.711, 0.087, 20.032], [7.635, 5.411, 20.101], [0.7, 4.187, 18.487], [2.384, 1.498, 19.707], [2.396, 2.833, 18.076], [4.168, 2.645, 19.921], [2.441, 1.301, 21.81], [2.443, 9.273, 22.009], [9.463, 1.434, 19.527], [0.706, 7.886, 19.859], [7.833, 0.09, 20.027], [0.692, 10.388, 22.296], [5.946, 1.298, 21.81], [5.887, 6.744, 19.699], [2.44, 6.552, 21.812], [4.141, 9.728, 16.21], [4.194, 5.136, 22.291], [5.714, 5.505, 18.035], [4.196, 6.502, 23.765], [3.692, 4.08, 16.331], [9.443, 9.272, 22.004], [4.195, 3.695, 23.818], [4.128, 0.119, 20.076], [5.945, 9.27, 22.003], [5.974, 1.535, 19.583], [7.74, 2.576, 19.573], [5.984, 0.085, 18.173], [0.693, 1.255, 23.77], [9.518, 5.45, 18.228], [9.383, 6.751, 19.783], [2.444, 2.549, 23.396], [5.774, 8.073, 17.989], [7.692, 8.946, 23.82], [0.691, 8.947, 23.821], [2.518, 8.19, 18.116], [2.454, 5.373, 18.418], [2.466, 6.852, 19.737], [2.443, 7.8, 23.397], [4.195, 8.944, 23.819], [0.694, 3.698, 23.823], [9.464, 0.295, 14.549], [7.694, 1.255, 23.769], [7.578, 7.925, 19.784], [4.193, 1.253, 23.764], [2.444, 4.022, 22.006], [9.443, 1.301, 21.813], [5.944, 7.798, 23.393], [9.443, 7.799, 23.393], [7.613, 4.16, 18.022], [5.869, 6.443, 11.705], [6.738, 10.146, 13.092], [9.64, 0.153, 17.843], [2.81, 8.242, 14.274], [7.745, 8.24, 16.343], [0.864, 4.943, 16.441], [3.993, 0.239, 13.8], [5.221, 0.65, 12.075], [6.943, 4.633, 11.774], [5.646, 2.792, 17.884], [3.412, 1.729, 16.362], [7.721, 5.466, 16.119], [1.386, 9.568, 12.204], [0.052, 1.335, 16.074], [9.442, 8.08, 18.227], [6.139, 6.844, 16.133], [9.75, 2.777, 17.693], [9.558, 6.719, 16.407], [0.41, 8.939, 13.975]]}, "structure_after_r2SCAN": {"cell_angstrom": [10.5, 10.5, 29.0], "elements": "Si Si Si Si O Si O O O O O O O O Si O Si O O O O Si Si O Si O Si Si O Si O Si O O Si O O Si Si O Si O O O Si O Si O O O O O O O O Si O O O Si O O O O O O Si O O O Si O O O O Hf Hf Hf O O Hf O Hf O Hf O O Hf O O Hf Hf O O Hf Hf O O Hf Hf O O O O Hf O O Hf O Hf O O Hf O O O O O O O Hf O O O O Hf Hf O O O O O Hf Hf O O O O O O O O Hf Hf Tb Tb O O O O O O Tb O O Tb O O Tb O Tb O Tb Tb", "tags": "10110101010010101001100110010000001010010001110011011111001011010101111012222222211112211112212111111122111221212121221211121121221112221212222211111111111111111111", "positions_angstrom": [[3.133, 9.224, 14.552], [0.029, 0.477, 6.168], [7.132, 3.116, 10.992], [2.21, 2.052, 9.933], [0.359, 4.674, 5.529], [0.217, 2.779, 11.88], [9.82, 3.483, 7.551], [7.4, 7.489, 10.805], [0.684, 6.24, 7.739], [9.918, 7.63, 9.933], [0.181, 1.954, 5.517], [3.672, 9.9, 7.82], [0.619, 5.469, 10.263], [10.15, 7.222, 5.54], [4.616, 3.724, 9.461], [7.643, 7.976, 5.618], [10.277, 6.271, 9.125], [6.54, 6.491, 7.416], [8.519, 3.264, 5.248], [5.123, 10.31, 10.052], [0.048, 6.624, 12.765], [5.299, 6.483, 8.428], [2.772, 0.63, 7.219], [4.76, 6.199, 13.556], [8.682, 8.404, 10.686], [7.267, 3.893, 7.47], [9.726, 9.904, 8.689], [0.937, 5.685, 11.864], [4.418, 3.445, 7.919], [9.18, 8.419, 6.044], [9.658, 9.838, 5.369], [4.358, 3.107, 6.349], [4.987, 6.878, 5.337], [2.139, 1.494, 8.447], [2.155, 3.694, 15.169], [1.559, 10.446, 6.377], [2.425, 5.152, 14.42], [0.732, 6.16, 6.109], [6.57, 6.749, 5.828], [5.116, 7.887, 9.167], [3.713, 6.039, 6.0], [9.44, 8.628, 7.664], [3.912, 6.239, 7.604], [5.705, 2.819, 10.193], [4.23, 9.286, 9.255], [2.565, 5.966, 11.995], [8.556, 4.02, 8.425], [9.779, 0.637, 7.613], [1.732, -0.524, 14.987], [7.158, 1.816, 11.933], [2.232, 6.563, 5.607], [0.728, 2.51, 10.403], [5.195, 5.303, 9.612], [9.1, 9.022, 12.115], [8.304, 3.21, 9.822], [1.76, 9.808, 10.689], [7.074, 5.351, 5.177], [8.817, 5.601, 8.748], [9.728, 1.822, 12.535], [9.993, 3.36, 5.94], [0.653, 4.152, 12.471], [2.596, 0.796, 10.873], [3.708, 4.437, 5.652], [0.634, 9.998, 9.5], [3.584, 1.677, 6.26], [1.987, 2.228, 14.44], [7.146, 3.866, 5.846], [3.204, 3.328, 10.158], [2.903, 8.821, 10.078], [8.517, 9.795, 9.763], [3.13, 6.267, 13.519], [5.812, 2.971, 5.615], [0.516, 1.894, 19.42], [0.56, 5.662, 23.267], [7.563, 5.661, 23.26], [4.063, 9.543, 21.79], [5.812, 1.707, 22.89], [7.562, 9.544, 21.791], [5.812, 3.178, 21.497], [9.314, 5.706, 21.304], [9.311, 1.707, 22.897], [0.321, 7.669, 15.787], [4.021, 8.577, 17.96], [2.446, -0.545, 17.628], [0.641, 8.452, 17.702], [5.814, 5.705, 21.304], [9.313, 3.178, 21.506], [3.965, 3.371, 17.997], [4.077, 7.126, 19.504], [4.096, 4.566, 19.689], [7.366, 8.339, 17.762], [7.563, 4.292, 21.787], [7.558, 2.855, 23.317], [0.494, 4.623, 19.706], [0.563, 4.294, 21.793], [8.315, 0.217, 12.816], [0.585, -0.695, 19.607], [7.53, 4.586, 19.587], [0.546, 3.439, 18.042], [2.21, 0.69, 19.224], [2.113, 1.979, 17.42], [3.956, 1.872, 19.407], [2.309, 0.458, 21.307], [2.311, 8.431, 21.506], [9.343, 0.636, 19.041], [0.584, 7.123, 19.345], [7.828, -0.797, 19.417], [0.56, 9.545, 21.793], [5.814, 0.455, 21.307], [5.73, 5.893, 19.239], [2.308, 5.709, 21.309], [4.074, 8.987, 15.82], [4.062, 4.293, 21.788], [5.58, 4.617, 17.587], [4.064, 5.66, 23.263], [3.637, 3.444, 15.862], [9.311, 8.429, 21.501], [4.063, 2.852, 23.315], [4.045, -0.676, 19.636], [5.813, 8.427, 21.5], [5.733, 0.718, 19.088], [7.492, 1.704, 19.047], [5.834, -0.754, 17.721], [0.562, 0.412, 23.268], [9.43, 4.812, 17.712], [9.272, 6.072, 19.3], [2.312, 1.706, 22.893], [5.615, 7.199, 17.526], [7.561, 8.103, 23.318], [0.559, 8.104, 23.318], [2.414, 7.357, 17.617], [2.292, 4.576, 17.888], [2.318, 6.059, 19.249], [2.311, 6.957, 22.894], [4.063, 8.102, 23.317], [0.562, 2.855, 23.32], [9.318, -0.06, 14.443], [7.562, 0.412, 23.266], [7.403, 7.084, 19.337], [4.061, 0.41, 23.262], [2.312, 3.179, 21.504], [9.312, 0.458, 21.31], [5.813, 6.955, 22.89], [9.311, 6.956, 22.89], [7.567, 3.404, 17.609], [5.93, 6.306, 11.653], [6.565, 9.949, 12.924], [9.967, -0.346, 17.314], [2.683, 7.803, 13.848], [7.565, 7.379, 15.84], [0.69, 3.86, 15.895], [3.884, -0.11, 13.691], [5.094, 0.611, 12.02], [6.983, 4.507, 11.756], [5.264, 1.84, 17.276], [3.581, 1.071, 15.904], [7.577, 4.609, 15.627], [1.26, 9.44, 12.098], [0.176, 1.118, 15.727], [9.269, 7.491, 17.771], [5.933, 5.93, 15.702], [9.5, 2.164, 17.342], [9.358, 6.006, 15.872], [0.228, 8.609, 13.827]]}, "notes_on_the_results": {"known_limit": "Where our DFT code holds a lanthanide's 4f shell in the core, it uses pslibrary's PAW files with an added f projector. That projector was set by agreement with VASP, so a repeat in VASP isn't wholly independent. "}, "run_times": ["melt and quench of 2 cells with the learned potential PET-MAD, 64 runs (164 atoms): 2,140 to 5,360 s each on 4 vCPUs (AMD EPYC, Intel Xeon).", "r²SCAN relaxation in our DFT code, 128 runs (164 atoms): 125 to 1,209 s each on 16 vCPUs (AMD EPYC, Intel Xeon).", "HSE06 single point in our DFT code, 4 runs (164 atoms): 485 to 1,834 s each on 16 vCPUs (AMD EPYC, Intel Xeon)."]}